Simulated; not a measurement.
{"title": "Zn dissolved in IrSi", "series": ["Guests in IrSi, between the sites", "Guests in IrSi, on the Ir site", "Guests in IrSi, on the Si site", "Zn in silicides, between the sites", "Zn in silicides, on a metal's site", "Zn in silicides, on a non-metal's site"], "method": "Plane-wave PAW DFT in our DFT code, in a neutral periodic cell of the ideal crystal, of fixed size, at 0 K, with no zero-point energy or spin–orbit coupling. The learned potential PET-OMat-S 1.0 proposed starting structures, and gives none of the values. r²SCAN relaxed them with quicker settings: a 2×2×2 k-mesh, a smearing of 0.2 eV, coarser grids, larger cores for a host's late metals, and plane waves that fade out around 390 eV. r²SCAN's energies are single points at those structures, on a 6×6×5 mesh (interpolated from a coarser one) with that cutoff at 570 eV and a search for lower electronic and magnetic states, and are extrapolated from a smearing of 0.1 eV to none. PBEsol, RPBE and optB86b-vdW gave single points on the coarse mesh, with spin only where r²SCAN has moments and with those structures stretched to each one's own lattice, and take r²SCAN's correction for the mesh.", "definitions": "A solution energy is that of putting one guest atom in the crystal, and is positive where that costs energy. The guest comes from hexagonal close-packed Zn. A removed host atom goes to a reservoir at either of two limits. Each is where the host meets that pure element (face-centred cubic Ir; diamond-cubic Si) or, if that comes first, where the other element's vacancies cost nothing. Each method has its own limits, which are named as in r²SCAN. These are outer bounds, which ignore antisites, the host's other compounds and any that the guest would form. A relaxation volume is by how much the defect would swell the crystal at a fixed shape (which the bulk modulus also assumes), from the cell's pressure. The strain energy is roughly what that swelling would take off the solution energy, and hasn't been taken off. A route's highest saddle includes the making of any vacancy, and so is its activation energy in equilibrium, along its easiest direction. Routes and sites that aren't listed aren't compared, and may be lower.", "known_errors": "These solution energies haven't been checked against measurements. Interstitials' barriers in compounds haven't been checked against measurements. In compounds, activation energies were on average 51% off the measured ones, and 9 of 10 were too high. That misses our mark for the values. In tests, a final mesh 1.6 times as dense moved 9 solution energies by 0.03 eV on average (0.9% of their size, and 0.06 eV at most). Cells of twice the size moved 15 solution energies by 0.05 eV on average (1.4% of their size, and 0.19 eV at most). VASP in our DFT code's place moved 9 solution energies by 0.01 eV on average (0.3% of their size, and 0.03 eV at most).", "host": {"name": "IrSi", "structure": "MnP type", "space_group": "Pnma (62)", "r²SCAN lattice constants, Å": [5.54, 3.259, 6.265], "r²SCAN bulk modulus, GPa": 242, "supercell": "96 sites, at least 11.61 Å from their images", "formation energy, eV per atom": {"r²SCAN": -0.73, "PBEsol": -0.73, "RPBE": -0.66, "optB86b-vdW": -0.65}, "r²SCAN mean Bader charges, e": {"Ir": -1.32, "Si": 1.32}, "r²SCAN chemical potentials, in eV from the pure elements'": {"Ir-rich": {"Ir": 0.0, "Si": -1.46}, "Si-rich": {"Ir": -1.46, "Si": 0.0}}}, "sites": {"on the Ir site": {"solution energy, eV": {"against pure Ir": {"r²SCAN": 0.97, "PBEsol": 1.02, "RPBE": 0.92, "optB86b-vdW": 0.84}, "Ir-rich": {"r²SCAN": 0.97, "PBEsol": 1.02, "RPBE": 0.92, "optB86b-vdW": 0.84}, "Si-rich": {"r²SCAN": -0.49, "PBEsol": -0.43, "RPBE": -0.41, "optB86b-vdW": -0.46}}, "agreement": "r²SCAN, PBEsol, RPBE and optB86b-vdW put its value against pure Ir from 0.84 to 1.02 eV, a spread of 19% of r²SCAN's value.", "in r²SCAN": {"guest's nearest atoms' distances, Å": {"Si": [2.47, 2.57, 2.57, 2.62, 2.62, 2.83], "Ir": [2.68, 2.74, 2.81, 2.81]}, "guest's Bader charge, e": 0.47, "guest's Bader volume, Å³": 11.3, "guest's moment, μB": 0.0, "relaxation volume, Å³": 2.4, "those distances in the perfect crystal, Å": {"Si": [2.4, 2.4, 2.44, 2.46, 2.56, 2.56], "Ir": [2.83, 2.83, 3.04, 3.04]}, "guest's distance from the site, Å": 0.2, "largest move of a host atom, Å": 0.2, "strain energy of the fixed cell, eV": 0.0, "atoms around the guest (x y z from it, Å)": "Si -1.88 0.00 -1.60; Si 1.78 -1.71 -0.70; Si 1.78 1.71 -0.70; Si -1.08 -1.72 1.66; Si -1.09 1.72 1.66; Ir 2.58 0.00 0.73; Ir -2.62 0.00 0.78; Ir -0.03 -1.57 -2.33; Ir -0.03 1.57 -2.33; Si 1.10 0.00 2.61; Ir -0.02 -3.27 0.20; Ir -0.02 3.27 0.20"}}, "on the Si site": {"solution energy, eV": {"against pure Si": {"r²SCAN": 1.64, "PBEsol": 1.71, "RPBE": 1.62, "optB86b-vdW": 1.6}, "Ir-rich": {"r²SCAN": 0.17, "PBEsol": 0.25, "RPBE": 0.3, "optB86b-vdW": 0.3}, "Si-rich": {"r²SCAN": 1.64, "PBEsol": 1.71, "RPBE": 1.62, "optB86b-vdW": 1.6}}, "agreement": "r²SCAN, PBEsol, RPBE and optB86b-vdW put its value against pure Si from 1.60 to 1.71 eV, a spread of 7% of r²SCAN's value.", "in r²SCAN": {"guest's nearest atoms' distances, Å": {"Ir": [2.52, 2.55, 2.55, 2.62, 2.62, 2.62], "Si": [2.7, 2.7, 3.22, 3.22]}, "guest's Bader charge, e": 0.5, "guest's Bader volume, Å³": 10.9, "guest's moment, μB": 0.0, "relaxation volume, Å³": 1.7, "those distances in the perfect crystal, Å": {"Ir": [2.4, 2.4, 2.44, 2.46, 2.56, 2.56], "Si": [2.71, 2.71]}, "guest's distance from the site, Å": 0.07, "largest move of a host atom, Å": 0.15, "strain energy of the fixed cell, eV": 0.0, "atoms around the guest (x y z from it, Å)": "Ir 1.78 0.00 -1.79; Ir -1.12 -1.73 1.50; Ir -1.12 1.74 1.50; Ir 1.71 -1.77 0.88; Ir 1.71 1.77 0.88; Ir -1.06 0.00 -2.39; Si -2.05 1.57 -0.79; Si -2.05 -1.57 -0.79; Si -0.05 -3.22 -0.06; Si -0.05 3.22 -0.06; Si 2.65 0.00 2.25"}}, "added, as an interstitial": {"solution energy, eV": {"r²SCAN": 2.09, "PBEsol": 2.2, "RPBE": 2.15, "optB86b-vdW": 2.06}, "agreement": "r²SCAN, PBEsol, RPBE and optB86b-vdW put it from 2.06 to 2.20 eV, a spread of 7% of r²SCAN's value.", "in r²SCAN": {"form": "The guest lies off the sites, 1.94 Å from the nearest.", "guest's nearest atoms' distances, Å": {"Si": [2.27, 2.27, 2.33, 2.41], "Ir": [2.49, 2.49, 2.51, 2.51, 2.54, 2.66]}, "guest's Bader charge, e": 0.27, "guest's Bader volume, Å³": 8.9, "guest's moment, μB": 0.0, "relaxation volume, Å³": 14.5, "atoms around the guest (x y z from it, Å)": "Si 0.26 1.91 -1.19; Si 0.26 -1.91 -1.20; Si -0.69 0.00 2.22; Si 2.41 0.00 -0.09; Ir -1.57 -1.81 0.69; Ir -1.57 1.81 0.69; Ir 1.24 1.83 1.20; Ir 1.24 -1.83 1.20; Ir -1.62 0.00 -1.96; Ir 1.15 0.00 -2.40; Si -3.31 0.00 -0.21", "strain energy of the fixed cell, eV": 0.12}}}, "compared": {"Ir-rich": {"lowest of these sites": {"r²SCAN": "Si site", "PBEsol": "Si site", "RPBE": "Si site", "optB86b-vdW": "Si site"}, "each route's highest saddle over the guest on its lowest site, eV": {"as an interstitial": {"r²SCAN": 2.32, "PBEsol": 2.22, "RPBE": 2.12, "optB86b-vdW": 2.12}, "by Si vacancies": {"PBEsol": 3.01, "RPBE": 2.62, "optB86b-vdW": 2.94}}, "lowest of these routes": {"r²SCAN": "as an interstitial", "PBEsol": "as an interstitial", "RPBE": "as an interstitial", "optB86b-vdW": "as an interstitial"}}, "Si-rich": {"lowest of these sites": {"r²SCAN": "Ir site", "PBEsol": "Ir site", "RPBE": "Ir site", "optB86b-vdW": "Ir site"}, "each route's highest saddle over the guest on its lowest site, eV": {"as an interstitial": {"r²SCAN": 2.98, "PBEsol": 2.9, "RPBE": 2.83, "optB86b-vdW": 2.88}, "by Si vacancies": {"r²SCAN": 6.41, "PBEsol": 6.6, "RPBE": 5.98, "optB86b-vdW": 6.29}}, "lowest of these routes": {"r²SCAN": "as an interstitial", "PBEsol": "as an interstitial", "RPBE": "as an interstitial", "optB86b-vdW": "as an interstitial"}}}, "run_times": ["r²SCAN relaxation of the perfect supercell, in our DFT code (96 atoms): 40 s on 16 vCPUs (AMD EPYC).", "r²SCAN single points at the full cutoff, on the fine mesh with a search for lower electronic states, and on the coarse mesh, in our DFT code, 8 runs (96 to 97 atoms): 29 to 47 s each on one H100.", "single points in PBEsol, RPBE, optB86b-vdW, in our DFT code, 4 runs (96 to 97 atoms): 12 to 25 s each on one H100.", "relaxations of a reference crystal or molecule in each functional, in our DFT code, 8 runs (1 to 8 atoms): 8 to 105 s each on 8 vCPUs (AMD EPYC, Intel Xeon).", "a search for single sites' forms with the learned potential PET-OMat-S 1.0, which only proposes structures, 2 runs (96 atoms): 43 to 51 s each on 4 vCPUs (Intel Xeon).", "r²SCAN relaxations of one site, in our DFT code, 2 runs (96 atoms): 51 to 69 s each on 8 vCPUs (AMD EPYC 9755).", "a search for forms and paths with the learned potential PET-OMat-S 1.0, which only proposes structures (97 atoms): 570 s on 8 vCPUs (Intel Xeon).", "a stretch of the search for the lowest path, which is many r²SCAN relaxations and elastic bands, in our DFT code (97 atoms): 203 s on one H100."]}